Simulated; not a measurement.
{"formula": "TiCoRhZn", "space_group": "F-43m", "property": "magnetocrystalline anisotropy and orbital moments", "method": {"name": "r²SCAN with spin–orbit coupling, in the projected form, by second variation, summed by tetrahedra", "program": "dft", "known_error": "On 20 ferromagnetic metals in our tests, given their measured structures and orders, it had the measured easy direction for 16 and the anisotropy constant within a factor of two for 10, but another order can reverse its sign. r²SCAN has no unique form for spins that can tilt. On 60 random magnets with small cells, in the DFT code but with smearing, older PAW data and coarser k-meshes, the spin–orbit part in its multicollinear form, which we trust less, differed from the projected form's by a median of 21%, and had the other sign for 6. In the projected form, second variation came within 10% of self-consistent runs for 56 of the 58 of those that had both."}, "notes": ["The anisotropy is for 0 K, and includes the dipolar energy. We haven't tested the orbital moments against measurements.", "The remaining notes are on the crystal's structure and ground state.", "r²SCAN can give a metal moments that are too large, or that the real one lacks, and can choose the wrong order."], "structure": {"cell": {"a": 5.923}, "sites": [["Ti", "4a", 0, 0, 0], ["Co", "4c", 0.25, 0.25, 0.25], ["Rh", "4d", 0.75, 0.75, 0.75], ["Zn", "4b", 0.5, 0.5, 0.5]], "relaxed_in": "r²SCAN", "starting_structure": "a calculated one from the Open Quantum Materials Database"}, "values": {"anisotropy_constant_MJ_per_m3": -0.46, "anisotropy_energy_meV_per_magnetic_atom": -0.15, "easy_plane_at_right_angles_to": "b", "direction_is_clear_of_the_k_point_error": true, "orbital_moments_μB": {"spins along b": {"Co": 0.032, "Rh": 0.005}, "spins along a": {"Co": 0.034, "Rh": 0.005}}}, "ground_state": {"method": "r²SCAN", "program": "dft", "energy_above_hull_meV_per_atom": null, "magnetic_order": "antiferromagnetic"}, "notes_on_the_results": {"notes": ["In the calculated order, spins are opposed in 2/3 of the Co–Co pairs at 4.19 Å and in none at 5.92 Å. The real crystal's pattern can be another.", "Spin–orbit coupling is added to the collinear state by second variation. In r²SCAN the spin moments within atomic spheres are Co ±0.95, Rh ±0.08 μB.", "The spins lie in the plane at right angles to b. Along b they cost 0.150 meV per magnetic atom more, so K = −0.46 MJ/m³, to within about 0.01 from the k-points and how they are summed. The order has less symmetry than the crystal, and this is for the domain whose spins are reversed by the shortest step along [011] and kept by that along [101].", "In meV per magnetic atom, the energy along a less that along b is made of −0.148 from spin–orbit coupling in second variation with smearing, +0.000 from removing the smearing and −0.003 from the dipolar fields between the atoms (without a sample's shape). Half the change in each element's spin–orbit energy is Ti +0.022, Co −0.051, Rh −0.131, Zn +0.016. That splits what two elements cause together equally between them, and would add up to the first part if second order were exact.", "Orbital moments are means over a site's atoms, projected on orthogonalised (Löwdin) atomic orbitals, in second variation, and positive where parallel to the atom's spin.", "The dipolar part is summed over the spin density of the run without spin–orbit coupling. It leaves out each atom's field on itself, taking an atom to be all the points that lie nearest to it.", "In its projected form, r²SCAN sees the spin density only along the direction that is being tested, so a tilt of the spins away from that direction has no exchange field.", "The finest k-mesh has 2,048 points. The directions' energies are summed on it by tetrahedra, which have no smearing but converge more slowly with the k-mesh. The density, the spin and orbital moments and the elements' shares have a Gaussian smearing of 0.1 eV. The PAW data and the cutoff, of 561 eV, are the defaults of the DFT code.", "The remaining notes are on the crystal's structure and ground state.", "The energy above the hull isn't given."]}, "run_times": {"this_property": ["r²SCAN single point (16 atoms, 256 k-points, spin-polarised): 62 s on 8 vCPUs (Intel Xeon).", "NumPy and SciPy, dipolar sum over the spin density: 7 s on 8 vCPUs (Intel Xeon).", "r²SCAN single point with force-theorem magnetic anisotropy, continued from the converged state (16 atoms, 256 k-points, 2,048-point k-mesh for the non-self-consistent bands, spin-polarised): 14 min on 8 vCPUs (Intel Xeon).", "Together these used 2.0 vCPU-hours."]}}